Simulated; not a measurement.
{"formula": "GeTe", "space_group": "Fm-3m", "property": "relaxed structure and ground state", "method": {"name": "LDA", "program": "dft", "in_general": "The crystal is relaxed with density functional theory in a plane-wave PAW code, using LDA, the local density approximation, with spin. DFT starts from a learned potential's guess (PET-MAD or PET-OMat) where that lies near the starting structure, and from the starting structure too where the guess goes far. A few collinear magnetic orders are tried wherever a moment survives, and the relaxation keeps the starting symmetry unless such an order lowers it. All this is at 0 K, for perfectly ordered crystals, without zero-point energy, spin–orbit coupling, a Hubbard U or long-range dispersion forces.", "caveats": ["Spin–orbit coupling, which is left out, may narrow or close this gap. In our tests on 257 tellurides, pooled over methods from PBE and r²SCAN to hybrids and G₀W₀, it took 0.2 eV off the gap in the median, and up to 0.6.", "Its PAW files were made for PBE, and in tests two programs' LDA formation energies typically differed by 0.01 eV per atom, and by 0.02 in oxides.", "At room temperature the crystal is rhombohedral, so a measurement may be of that form and not of this one."]}, "values": {"volume_Å3_per_atom": 25.2, "density_g_per_cm3": 6.6, "formation_energy_eV_per_atom": -0.08, "band_gap_eV": 0.16, "least_direct_gap_eV": 0.16, "magnetic_order": "none"}, "structure": {"cell": {"a": 5.863}, "sites": [["Ge", "4a", 0, 0, 0], ["Te", "4b", 0.5, 0.5, 0.5]], "relaxed_in": "LDA", "starting_structure": "a calculated one from the Materials Project", "before_relaxation": {"space_group": "Fm-3m", "cell": {"a": 6.009}, "sites": [["Ge", "4a", 0, 0, 0], ["Te", "4b", 0.5, 0.5, 0.5]]}}, "notes_on_the_results": {"notes": ["Relaxed GeTe: space group Fm-3m, 2 atoms in the primitive cell, 25.20 Å³ per atom, 6.60 g/cm³", "Neighbours: Ge has 6 Te at 2.93 Å [GeTe₆ octahedron]. Te has 6 Ge at 2.93 Å.", "Formation energy: −0.080 eV per atom, from Ge (space group Fd-3m) and trigonal Te (space group P3_121).", "Magnetism: no moments survive from a start with parallel spins.", "Band gap (LDA): 0.16 eV, direct, at L. Spin–orbit coupling, which is left out, may narrow or close this gap. In our tests on 257 tellurides, pooled over methods from PBE and r²SCAN to hybrids and G₀W₀, it took 0.2 eV off the gap in the median, and up to 0.6."]}, "run_times": {"this_calculation": ["LDA single point, 2 runs (2 atoms): 2 s (9×9×9 k-mesh) and 4 s (6×6×6 k-mesh, spin-polarised) on 4 vCPUs (Intel Xeon).", "LDA relaxation (2 atoms, 7×7×7 k-mesh, 4 steps): 4 s on 4 vCPUs (Intel Xeon).", "LDA single point with band energies, 5 runs (2 atoms, 432 k-points): from 1 s (bands at 34 k-points) to 2 s (bands at 97 k-points) on 4 vCPUs, summing to 6 s.", "Together these used 64 vCPU-seconds."]}}